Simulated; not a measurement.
{"formula": "La3ONSe2", "space_group": "C2/m", "property": "phonon spectrum", "method": {"name": "harmonic phonons by finite displacements in r²SCAN", "program": "The DFT code for the forces and phonopy 4.13 for the interpolation, with our own scripts for the force constants and sums", "known_error": "In our tests of r²SCAN on insulators without moments, the highest optical frequency at Γ, without any longitudinal shift, was typically 1.3% from the measured one (91 crystals) and the entropy at 298 K 1.2% (62), with nine in ten within about 6 and 4%, but one soft polar mode was 30% too low."}, "notes": ["The force constants are from frozen waves at 6 distinct wavevectors, on a superlattice that is at least 8 Å across.", "The LO–TO splitting is from Born charges and ε∞ found by perturbation theory with r²SCAN.", "The optical frequencies at Γ are without the shift of the longitudinal modes.", "On a superlattice under 10 Å across the displacements may be off by 5% or more, since it has few of the long waves on which they rest.", "The sums over the modes are given whether or not the crystal survives to each temperature, and leave out anharmonicity and thermal expansion.", "An instability between the calculated wavevectors could be missed, as could a weak one to a uniform strain.", "The Debye temperature is that of a Debye spectrum with the same mean frequency, and can lie far from the usual one, which rests on the sound waves.", "The dispersion's lines are in the reciprocal axes of the conventional cell, and run from Γ up to the wave that doubles the primitive cell. A point with * is interpolated, which is least sure for the lowest branches, and can make a real mode imaginary. At ζ = 0 the longitudinal modes have their shift for that direction. On a superlattice under 10 Å across, a low mode with * can be off by half or more, as one was in our test of HfVGe.", "Wavevectors q are in the reciprocal axes of the conventional cell.", "The remaining notes are on the crystal's structure and ground state.", "The gap in r²SCAN is typically 20 to 30% too narrow, by our tests."], "values": {"has_imaginary_modes": false, "highest_frequency_cm-1": 582, "optical_frequencies_at_gamma_cm-1": [52, 54, 63, 68, 77, 78, 86, 97, 104, 106, 106, 116, 119, 120, 125, 131, 134, 135, 143, 147, 151, 156, 163, 171, 179, 185, 201, 244, 270, 304, 321, 346, 346, 350, 361, 444, 476, 522, 526], "highest_longitudinal_frequency_at_gamma_cm-1": 582, "frequencies_at_zone_boundary_cm-1": {"q = (0, 0, 1/2)": [15, 38, 45, 49, 60, 63, 64, 77, 79, 80, 89, 96, 104, 106, 112, 121, 121, 125, 130, 134, 143, 145, 146, 154, 155, 172, 175, 189, 196, 196, 244, 270, 307, 321, 347, 350, 350, 387, 479, 483, 528, 534], "q = (1, 0, 0)": [37, 46, 51, 54, 63, 66, 72, 81, 81, 84, 86, 95, 108, 108, 109, 114, 120, 122, 130, 135, 142, 145, 148, 151, 154, 164, 175, 180, 194, 205, 244, 272, 300, 324, 346, 347, 348, 378, 473, 486, 541, 566], "q = (1, 0, 1/2)": [46, 51, 52, 53, 59, 62, 63, 72, 77, 78, 98, 101, 105, 107, 115, 121, 121, 124, 131, 132, 144, 144, 147, 148, 158, 161, 167, 182, 188, 211, 245, 272, 303, 324, 346, 349, 357, 381, 462, 486, 526, 572], "q = (1/2, 1/2, 0)": [48, 66, 72, 76, 77, 90, 92, 99, 103, 111, 112, 115, 118, 119, 122, 130, 133, 135, 140, 143, 143, 145, 153, 154, 166, 170, 172, 175, 180, 189, 250, 298, 300, 318, 319, 340, 376, 379, 459, 475, 510, 519], "q = (1/2, 1/2, 1/2)": [49, 65, 73, 76, 82, 89, 90, 102, 103, 110, 112, 114, 114, 120, 124, 130, 133, 135, 139, 140, 144, 145, 154, 154, 164, 166, 173, 176, 180, 193, 249, 298, 304, 318, 318, 339, 376, 378, 460, 475, 512, 518]}, "dispersion_cm-1": {"(ζ, 0, 0)": {"ζ = 0": [0, 0, 0, 52, 63, 63, 68, 77, 78, 86, 97, 104, 106, 106, 116, 120, 121, 125, 134, 135, 139, 143, 147, 151, 161, 163, 179, 185, 192, 202, 244, 270, 304, 321, 347, 347, 350, 381, 476, 479, 522, 579], "ζ = 1/2*": [18, 26, 45, 60, 62, 64, 67, 73, 79, 86, 91, 102, 107, 108, 110, 120, 122, 124, 131, 137, 142, 143, 148, 150, 156, 164, 178, 180, 195, 203, 244, 271, 302, 323, 346, 347, 349, 379, 472, 485, 530, 574], "ζ = 1": [37, 46, 51, 54, 63, 66, 72, 81, 81, 84, 86, 95, 108, 108, 109, 114, 120, 122, 130, 135, 142, 145, 148, 151, 154, 164, 175, 180, 194, 205, 244, 272, 300, 324, 346, 347, 348, 378, 473, 486, 541, 566]}, "(0, ζ, 0)": {"ζ = 0": [0, 0, 0, 52, 54, 63, 68, 78, 81, 86, 97, 104, 106, 106, 116, 119, 120, 129, 131, 135, 135, 147, 151, 156, 161, 163, 171, 179, 185, 201, 244, 304, 321, 331, 346, 350, 361, 413, 444, 476, 522, 526], "ζ = 1/2*": [50, 66, 69, 76, 81, 88, 91, 101, 103, 109, 111, 118, 118, 119, 122, 130, 133, 135, 139, 141, 143, 146, 153, 153, 167, 170, 170, 177, 183, 187, 250, 297, 301, 317, 320, 340, 376, 379, 460, 476, 510, 519], "ζ = 1": [37, 46, 51, 54, 63, 66, 72, 81, 81, 84, 86, 95, 108, 108, 109, 114, 120, 122, 130, 135, 142, 145, 148, 151, 154, 164, 175, 180, 194, 205, 244, 272, 300, 324, 346, 347, 348, 378, 473, 486, 541, 566]}, "(0, 0, ζ)": {"ζ = 0": [0, 0, 0, 52, 58, 63, 68, 77, 78, 86, 98, 104, 106, 106, 116, 120, 122, 125, 132, 135, 143, 143, 147, 151, 156, 163, 179, 185, 190, 205, 244, 270, 309, 321, 347, 347, 350, 388, 476, 488, 522, 538], "ζ = 1/4*": [10, 22, 35, 49, 61, 62, 64, 77, 81, 83, 94, 103, 105, 106, 109, 120, 123, 124, 131, 135, 141, 144, 147, 154, 155, 168, 179, 186, 191, 202, 244, 270, 308, 321, 347, 348, 350, 388, 477, 486, 525, 537], "ζ = 1/2": [15, 38, 45, 49, 60, 63, 64, 77, 79, 80, 89, 96, 104, 106, 112, 121, 121, 125, 130, 134, 143, 145, 146, 154, 155, 172, 175, 189, 196, 196, 244, 270, 307, 321, 347, 350, 350, 387, 479, 483, 528, 534]}}, "density_of_states": {"bin_width_cm-1": 40, "percent_of_modes": [1, 14, 18, 25, 13, 0, 3, 7, 5, 3, 1, 4, 3, 2, 0]}, "mean_frequency_cm-1": 195, "mean_frequency_by_element_cm-1": {"La": 126, "O": 328, "N": 413, "Se": 121}, "debye_temperature_of_the_mean_frequency_K": 373, "widest_gap_cm-1": 33, "branch_groups": [{"branches": 30, "range_cm-1": [0, 211], "kinetic_energy_percent": {"La": 58, "Se": 40}}, {"branches": 8, "range_cm-1": [244, 432], "kinetic_energy_percent": {"O": 59, "N": 35}}, {"branches": 4, "range_cm-1": [441, 582], "kinetic_energy_percent": {"N": 73, "O": 23}}], "zero_point_energy_meV_per_atom": 36.2, "vibrational_free_energy_meV_per_atom": {"50 K": 36, "100 K": 31, "200 K": 12, "298 K": -17, "600 K": -149, "1000 K": -383}, "vibrational_entropy_J_per_K_mol_atoms": {"50 K": 4.0, "100 K": 11.9, "200 K": 24.4, "298 K": 33.1, "600 K": 49.6, "1000 K": 62.2}, "isochoric_heat_capacity_J_per_K_mol_atoms": {"50 K": 7.8, "100 K": 15.0, "200 K": 20.6, "298 K": 22.7, "600 K": 24.3, "1000 K": 24.7}, "isochoric_specific_heat_at_298_K_J_per_g_K": 0.262, "mean_on_site_force_constant_N_per_m": {"La": 159, "O": 108, "N": 150, "Se": 77}, "rms_displacement_along_one_axis_at_298_K_Å": {"La": 0.082, "O": 0.093, "N": 0.09, "Se": 0.105}, "rms_displacement_along_one_axis_at_0_K_Å": {"La": 0.034, "O": 0.06, "N": 0.058, "Se": 0.046}, "rms_displacement_by_axis_at_298_K_Å": {"La": {"a": 0.084, "b": 0.078, "c": 0.084}, "O": {"a": 0.089, "b": 0.092, "c": 0.097}, "N": {"a": 0.088, "b": 0.087, "c": 0.094}, "Se": {"a": 0.119, "b": 0.09, "c": 0.108}}}, "structure": {"cell": {"a": 16.218, "b": 4.165, "c": 10.097, "beta": 94.52}, "sites": [["La", "4i", 0.0327, 0, 0.2713], ["La", "4i", 0.2044, 0, 0.6738], ["La", "4i", 0.388, 0, 0.047], ["O", "4i", 0.4721, 0, 0.8539], ["N", "4i", 0.1047, 0, 0.8165], ["Se", "4i", 0.206, 0, 0.1553], ["Se", "4i", 0.3784, 0, 0.5126]], "relaxed_in": "r²SCAN", "starting_structure": "a calculated one, made by putting other elements into a structure from the Materials Project or the Crystallography Open Database and relaxing it with the learned potential PET-OMat"}, "ground_state": {"method": "r²SCAN", "program": "dft", "energy_above_hull_meV_per_atom": 6, "magnetic_order": "none"}, "notes_on_the_results": {"notes": ["The zone's boundary is listed only where a wave doubles the cell. The softest mode there has 71% of its kinetic energy on La and 23% on Se, and moves the atoms mostly along a."]}, "run_times": {"this_property": ["r²SCAN single point (14 atoms, 80 k-points): 31 s on 4 vCPUs (AMD EPYC).", "r²SCAN single point, 117 runs: from 11 s (14 atoms, 80 k-points) to 64 s (28 atoms, 40 k-points) on 16 vCPUs, summing to 54 min.", "r²SCAN DFPT permittivity and Born charges with their ground state (14 atoms, 60 k-points, further k-points of its own for the field's response): 37 s on 16 vCPUs (AMD EPYC).", "phonopy, phonon spectrum and thermal properties from given force constants (14 atoms): 4 s on 4 vCPUs (AMD EPYC).", "phonopy, phonon density of states from given force constants (14 atoms): 3 s on 4 vCPUs (AMD EPYC).", "phonopy, phonon dispersion from given force constants (14 atoms): 1 s on 4 vCPUs (AMD EPYC).", "Together these used 15 vCPU-hours."]}}